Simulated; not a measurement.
{"formula": "Ti2O3", "space_group": "Pnma", "property": "thermal expansion", "method": {"name": "the quasi-harmonic approximation to first order (Grüneisen's relation), by finite displacements in r²SCAN+U", "program": "The DFT code for the forces and stresses, with our own scripts for the phonons and their sums", "known_error": "In our test of r²SCAN on 31 insulators without moments, mostly simple and all bonded in three dimensions, the mean coefficient near 300 K was typically 9% from the measured one, and nine in ten were within 20%, while the seven whose axes were compared, all uniaxial, were typically 1 × 10⁻⁶/K off along an axis and 4 at worst, which a crystal that expands more may exceed."}, "notes": ["The phonons are frozen waves at one special wavevector, in a supercell of 80 atoms, with the crystal pulled and pushed by up to 0.8%.", "The modes and the stiffness are kept as at 0 K, so above 300 K a real crystal's coefficient usually rises further than these do.", "The full quasi-harmonic approximation, which lets the crystal soften as it swells and here, as a simplification, takes each frequency as a straight line in the strain, tends to overshoot in insulators.", "The listed modes are at the volume of 0 K, and their Grüneisen parameters are for pressure from all sides. A single mode's is less sure than a group's, above all at a low frequency.", "Left out are defects, melting and other changes of phase, and any anharmonicity beyond the modes' shift with strain.", "The spins are held in their order of 0 K at every temperature, so the change of volume as that order is lost, as in Invar, is left out too, as is their heat capacity.", "Heat's excitation of an ion's low-lying d or f levels isn't calculated, so where such levels are unequally filled the axes can be far off.", "A mean coefficient is over the directions, and at one temperature unless a range is named. The bulk moduli are Reuss's bound. Those at 0 and 300 K are the static lattice's at those temperatures' volumes, so they have only the softening that comes from swelling. The modes are grouped by frequency, and their Grüneisen parameters are weighted by heat capacity. Those, the thermal pressures and any compliances are at the volume of 0 K with zero-point motion, and the mean coefficient is the thermal pressure over three times the modulus there.", "Wavevectors q are in the reciprocal axes of the conventional cell.", "The remaining notes are on the crystal's structure and ground state.", "A real form can lie above another if it is made at high pressure or temperature. DFT can also misrank two forms, as r²SCAN puts rutile above anatase, and hcp Co above bcc.", "r²SCAN+U can choose the wrong magnetic order, or give one to a crystal that really has none.", "A U can give moments to a compound with one d electron that really has none, as it does the metal SrVO₃, and VO₂, whose ions really pair."], "caution": "Some of these results are doubtful; see the notes after them.", "values": {"mean_linear_expansion_at_300_K_1e-6_per_K": 9.6, "expansion_by_axis_at_300_K_1e-6_per_K": {"a": 9.7, "b": 13.5, "c": 5.7}, "thermal_pressure_by_axis_at_300_K_MPa_per_K": {"a": 6.1, "b": 6.3, "c": 5.0}, "compliances_at_0_K_per_TPa": {"S11": 2.69, "S22": 3.1, "S33": 3.58, "S12": -0.24, "S13": -1.05, "S23": -0.9}, "mean_linear_expansion_by_temperature_1e-6_per_K": {"100 K": 2.7, "200 K": 7.3, "300 K": 9.6, "400 K": 10.7, "500 K": 11.3, "700 K": 11.9, "1000 K": 12.2, "1300 K": null}, "mean_linear_expansion_from_300_to_1000_K_1e-6_per_K": 11.6, "fully_quasi_harmonic_expansion_at_300_K_1e-6_per_K": 10.1, "mean_gruneisen_parameter_at_300_K": 1.75, "mean_frequency_by_third_of_the_modes_cm-1": {"lowest": 236, "middle": 394, "highest": 542}, "gruneisen_parameter_by_third_of_the_modes": {"lowest": 1.9, "middle": 1.9, "highest": 1.3}, "part_of_mean_expansion_by_third_of_the_modes_1e-6_per_K": {"lowest": 4.2, "middle": 3.6, "highest": 1.8}, "thermal_pressure_at_300_K_MPa_per_K": 5.8, "zero_point_swelling_percent_of_volume": 0.99, "volume_at_300_K_Å3_per_atom": 9.37, "density_at_300_K_g_per_cm3": 5.09, "static_bulk_modulus_GPa": 208, "bulk_modulus_at_0_K_GPa": 201, "bulk_modulus_at_300_K_GPa": 197, "heat_capacity_at_constant_pressure_at_300_K_J_per_K_mol_atoms": 18.8, "specific_heat_at_300_K_J_per_g_K": 0.655, "calculated_wavevectors": [{"at": "q = (0, 1/4, 0)", "modes_as_cm-1_and_gruneisen_parameter": [[134, 2.5], [145, 2.2], [166, 1.7], [184, 1.26], [195, 2.55], [201, 2.43], [215, 2.52], [220, 1.87], [221, 1.7], [225, 1.78], [234, 1.65], [255, 1.76], [262, 1.68], [273, 1.49], [280, 1.47], [289, 1.81], [292, 1.71], [292, 2.06], [315, 1.95], [325, 1.9], [330, 1.91], [340, 1.71], [341, 1.85], [345, 1.75], [370, 2.89], [375, 2.41], [380, 2.23], [381, 1.65], [385, 1.92], [387, 1.89], [400, 2.23], [404, 1.82], [415, 1.99], [420, 1.57], [421, 2.12], [429, 1.91], [431, 1.99], [434, 1.93], [444, 1.3], [447, 1.95], [460, 1.49], [468, 1.76], [477, 1.6], [481, 1.61], [487, 1.38], [503, 1.43], [506, 1.3], [507, 1.28], [513, 1.19], [535, 1.4], [538, 0.78], [555, 0.84], [556, 1.17], [564, 1.0], [565, 1.22], [584, 0.77], [611, 1.01], [635, 1.17], [640, 1.29], [650, 1.2]]}]}, "measured": ["The measured bulk modulus is 258.3 GPa, by x-ray diffraction under pressure (Ovsyannikov et al., Physical Review B, 2013).", "Measured on Ti2O3 (R-3c): Grüneisen parameter 1.13.", "Measured on Ti2O3 (α-Al2O3 type (trigonal), R-3c): Grüneisen parameter 1.134 (single crystal, 296 K, from Hill average bulk modulus, ultrasonic pulse).", "Measured: bulk modulus 296 GPa (powder, synchrotron X-ray diffraction in a diamond anvil cell).", "Measured on Ti2O3 (R-3c): density 4.486 g/cm³ (298 K).", "Measured on Ti2O3 (α-Al2O3 type, R-3c): density 4.58 g/cm³ (296 K, X-ray density).", "Measured on Ti2O3 (corundum, R-3c): density 4.49 g/cm³.", "Measured on Ti2O3 (R-3c): heat capacity 23.27 cal/(mol K) (298 K).", "Measured on Ti2O3 (R-3c): heat capacity 95.8 J/(mol K) (298.15 K).", "Measured on Ti2O3 (corundum structure, R-3c): heat capacity 97.4 J/(mol K), or 19.5 J/(K·mol of atoms) (300 K).", "Measured on Ti2O3 (R-3c): linear thermal expansion coefficient -5.8 10⁻⁶/K (along a, 283 to 333 K).", "Measured on Ti2O3 (R-3c): linear thermal expansion coefficient 26 10⁻⁶/K (along c, 283 to 333 K).", "Measured on Ti2O3 (R-3c): volume 10.53 Å³/atom (diffraction)."], "structure": {"cell": {"a": 7.846, "b": 2.881, "c": 8.173}, "sites": [["Ti", "4c", 0.0249, 0.25, 0.1842], ["Ti", "4c", 0.1926, 0.25, 0.5172], ["O", "4c", 0.1213, 0.25, 0.9472], ["O", "4c", 0.29, 0.25, 0.1893], ["O", "4c", 0.4436, 0.25, 0.8749]], "relaxed_in": "r²SCAN+U (U = 1.4 eV on Ti)", "starting_structure": "a calculated one from the Materials Project"}, "ground_state": {"method": "r²SCAN+U", "program": "dft", "energy_above_hull_meV_per_atom": 63, "magnetic_order": "antiferromagnetic"}, "notes_on_the_results": {"notes": ["As a check, a set that samples the zone more coarsely (one special wavevector, in a supercell of 40 atoms) gives a mean coefficient of 9.8 × 10⁻⁶/K and a mean Grüneisen parameter of 1.80, both at 300 K. Along an axis the two sets' coefficients differ by up to 1.1 × 10⁻⁶/K. Both sets were chosen by the learned potential PET-OMat, which gives 8.8 × 10⁻⁶/K for the mean coefficient at 300 K, on a structure that the potential relaxed and DFT didn't.", "By 1300 K its length along an axis has changed by over 1.7%, beyond which this first-order theory isn't trusted. At face value, and if the crystal stays solid, its mean coefficient is 12.4 × 10⁻⁶/K at 1300 K, which isn't counted as a result.", "In the coarser set of wavevectors, the Grüneisen parameters of the groups of modes differ by up to 0.15, and their mean frequencies by up to 6%.", "No mode at these wavevectors has a negative Grüneisen parameter.", "In DFT the crystal has no imaginary mode at the wavevectors that were calculated for these numbers, near the volume that zero-point motion gives it. It is stable throughout the zone in the learned potential PET-OMat, on a structure that the potential relaxed and DFT didn't.", "A separate calculation of its harmonic spectrum, by frozen waves, found no imaginary mode at its own wavevectors.", "The remaining notes are on the crystal's structure and ground state.", "The crystal lies 63 meV per atom above another structure of this formula, one from OQMD in space group Immm.", "Another structure of this formula, one from the Materials Project in space group C2/c, lies 52 meV per atom below the crystal.", "In its magnetic order, a distortion shifts atoms by up to 0.01 Å, which is averaged out in the structure that is given."]}, "run_times": {"this_property": ["The learned potential PET-OMat, relaxation, and quasi-harmonic phonons in supercells (20-atom unit cell): 9.4 min on 4 vCPUs (AMD EPYC).", "r²SCAN+U single point, 234 runs (spin-polarised): from 41 s (40 atoms, 144 k-points) to 25 min (80 atoms, 72 k-points) on 16 vCPUs, summing to 25 h.", "Together these used 396 vCPU-hours."]}}